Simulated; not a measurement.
{"formula": "Sr2PuVO6", "space_group": "P2_1/c", "property": "Bader charges", "method": {"name": "r²SCAN+U (U = 1 eV on Pu and 1 eV on V), with Bader's analysis of the density", "program": "our DFT code", "known_error": "In our tests on over 100 crystals, our DFT code's and VASP's mean charges of an element differed by 0.01 e in the median, and by about 0.3 e at most, in perchlorates, where our DFT code's match a calculation with all the electrons."}, "notes": ["A Bader charge is not an oxidation state: in a salt it's usually smaller, and in an alloy it also counts how the atoms share the space.", "Our own script averages the atoms' charges, and gives any maximum of the density on a bond between two like atoms of a non-metal or metalloid to those atoms.", "The values leave out spin–orbit coupling.", "The remaining notes are on the crystal's structure and ground state.", "In our tests on oxides, the gap in r²SCAN with a U missed measured ones by 0.5 eV on average, and was about as often too wide as too narrow.", "r²SCAN+U can choose the wrong magnetic order, or give one to a crystal that really has none."], "caution": "The crystal's structure or ground state is in some doubt; see the notes after the results.", "values": {"mean_charges_e": {"Sr": 1.62, "Pu": 2.35, "V": 2.22, "O": -1.3}, "mean_basin_volumes_Å3": {"Sr": 16.3, "Pu": 15.5, "V": 6.9, "O": 13.5}}, "structure": {"cell": {"a": 5.724, "b": 5.809, "c": 10.041, "beta": 125.36}, "sites": [["Sr", "4e", 0.2428, 0.0328, 0.7503], ["Pu", "2a", 0, 0, 0], ["V", "2d", 0.5, 0, 0.5], ["O", "4e", 0.2034, 0.1922, 0.4642], ["O", "4e", 0.2591, 0.7269, 0.4618], ["O", "4e", 0.3328, 0.0155, 0.2626]], "relaxed_in": "r²SCAN+U (U = 1 eV on Pu and 1 eV on V)", "starting_structure": "a calculated one from the Alexandria database"}, "ground_state": {"method": "r²SCAN+U", "program": "our DFT code", "energy_above_hull_meV_per_atom": 72, "magnetic_order": "ferromagnetic"}, "notes_on_the_results": {"notes": ["The remaining notes are on the crystal's structure and ground state.", "The ground state's moments on plutonium are the spins alone, without the orbital moments that spin–orbit coupling brings. The real moments on plutonium, and their order, may be quite different, or they may vanish.", "The gap depends on the magnetic order: on the k-points of the final runs in r²SCAN+U, an order with opposed spins at +10.4 meV per Pu or V atom has a gap about 0.3 eV wider than the given order's."]}, "run_times": {"this_property": ["Our DFT code, r²SCAN+U single point with Bader charges (20 atoms, 192 k-points, spin-polarised): 63 s on 16 vCPUs (Intel Xeon)."]}}